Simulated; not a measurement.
{"formula": "InGa7As8", "space_group": "F-43m", "property": "point defect", "of": {"defect": "Mg on In's site"}, "method": {"name": "HSE06 supercell at one k-point, with the atoms held where r²SCAN left them after a search in PBEsol, and corrected for its size", "program": "VASP 6.6.1, with our DFT code for the band gap and the permittivities, and pydefect 0.10.1 for the correction", "known_error": "Only two deep acceptors' levels were checked, which were 0.06 and 0.13 eV deeper than measured."}, "notes": ["Charges from +1 to −1 were calculated, in a supercell of 64 atoms whose images lie 11.4 Å apart. There, at one mean-value k-point, away from Γ, VASP relaxed six defect structures with PBEsol, and then, with r²SCAN, the best at each charge that the defect held. A relaxation stops, often at its first step in the second functional, once it is predicted to gain under 4 meV more in the first or 8 meV in the second, and that gain is counted. One that runs out of steps may have up to 50 meV left. The size correction (after Kumagai and Oba) uses a static permittivity of 14.1.", "Only the nearest neighbours are listed, so longer bonds may be left out.", "A shallow level's depth isn't the hybrid's own, since the model takes its mass and permittivity from the study in r²SCAN."], "caution": "Some of these results are doubtful; see the notes after them.", "structure": {"cell": {"a": 11.448}, "sites": [["In", "4a", 0, 0, 0], ["Ga", "4b", 0.5, 0.5, 0.5], ["Ga", "24g", 0.0001, 0.25, 0.25], ["As", "16e", 0.1298, 0.1298, 0.1298], ["As", "16e", 0.625, 0.625, 0.625]], "relaxed_in": "r²SCAN", "starting_structure": "an ordered model of a disordered alloy, made by putting other elements into a structure from the Materials Project or the Crystallography Open Database and relaxing it with the learned potential PET-OMat"}, "values": {"host_band_gap_eV": 1.05, "stable_charges": [0, -1], "transition_levels": [{"charges": "0/-1", "above_valence_band_eV": 0.03, "below_conduction_band_eV": 1.02, "kind": "shallow acceptor"}]}, "ground_state": {"method": "r²SCAN", "program": "our DFT code", "energy_above_hull_meV_per_atom": 14, "magnetic_order": "none"}, "notes_on_the_results": {"notes": ["VASP then ran HSE06 on two of the defect's structures and on the perfect cell, with the atoms held. Those are the states that were stable in r²SCAN or might become so, and the hybrid hasn't tested any other charge. The valence-band top is the perfect cell's highest level, moved by r²SCAN's step from its k-point to the true top, and the gap of 1.1 eV is HSE06's by our DFT code.", "As the Fermi level rises through the gap, the defect's charge goes from 0 to −1. (0/−1) is shallow: no deeper state of its hole was found, and a hydrogen-like model with a calculated band mass of 0.44 free-electron masses binds it by roughly 0.03 eV. No positive state was found to be stable in the gap.", "Counting from the valence-band top, the study from r²SCAN's energies, in the same gap, has (0/−1) shallow, about 0.03 eV from the valence-band top by a hydrogen-like model.", "At a charge of −1, it has 4 As at 2.50 Å, where In had 4 As at 2.57 Å.", "In HSE06 some of the charge is in a band at a charge of 0, so that state is left out.", "These further numbers aren't settled. A state at a charge of 0 isn't counted, since some of the charge is in a band. If it is counted, then by HSE06's own states, at 0 and −1, (0/−1) lies 0.07 eV above the valence-band top. The energy of so spread a hole depends on the cell. At its one k-point, the perfect crystal's highest filled level lies 0.19 eV below the valence-band top, and the hole gains up to 0.09 eV by exchange with itself.", "The remaining notes are on the crystal's structure and ground state.", "At its size, the gap in r²SCAN is typically 20 to 40% too narrow, by our tests, and can be under half the real one."]}, "run_times": {"this_property": ["Our DFT code, r²SCAN single point (16 atoms, 3×3×3 k-mesh): 6 s on 4 vCPUs (AMD EPYC).", "Our DFT code, HSE06 single point (16 atoms, 4×4×4 k-mesh): 68 s on 16 vCPUs (AMD EPYC).", "Our DFT code, r²SCAN single point with band energies (16 atoms, 4×4×4 k-mesh, bands at 4 k-points): 10 s on 4 vCPUs (AMD EPYC).", "Our DFT code, r²SCAN DFPT Γ-point phonons, permittivity and Born charges with their ground state (16 atoms, 5×5×5 k-mesh, 5×5×5 k-mesh for the density and further k-points of its own for the field's response): 1.9 min on 16 vCPUs (AMD EPYC).", "pydefect, finite-size charge corrections, 6 runs: 2 to 3 s each on 4 vCPUs (AMD EPYC), summing to 15 s.", "Its runs, timed or not, include those on the perfect crystal, and the semilocal search for the defect's structures."]}}